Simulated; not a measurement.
{"film": "amorphous Ga–Zn oxide (Ga:Zn = 1:1)", "defect": "two H in an oxygen vacancy", "method": "Plane-wave PAW DFT in VASP 6.6.1, with the potentials In_d, Ga_d_GW, Zn, O and H, at 450 eV, in a periodic amorphous cell of about 72 metal atoms, made self-consistent at the one k-point (¼, ¼, ¼). Each run begins with a rough one in PBEsol, which in a charged cell gives a BRMIX warning, as it starts from neutral atoms. Every run is a single point at a structure that r²SCAN relaxed in our DFT code, in a cell that a learned potential had quenched. A defect's structure is a minimum from a search about one site. It needn't be the lowest there, nor its charge the stable one. The cell has one defect for about 100 O, and a uniform background cancels any charge. Its O are matched to the perfect film's by the least movement, which also names any vacant site, and a distance from the defect is from the nearest of that site and its H. r²SCAN and LAK are meta-GGAs, and HSE06 is a screened hybrid. A shift is a core electron's binding energy, as XPS sees it, less its element's mean in the perfect cell. An initial-state shift has no hole, and is that of the depth of r²SCAN's 1s level, for the metals too. A shift with the hole comes from the cost in total energy of taking an electron from one atom's O 1s, In 3d, Ga 2p or Zn 2p shell and out of the cell, while the valence electrons relax, without spin, and the atoms and the other core electrons are held. That cost less the 1s level's depth is set against its mean over eight O, or two atoms of that metal, drawn at random from the perfect cell, and the difference is added to the initial-state shift. A defect's cell is aligned with the perfect one on the levels of the half of the atoms that lie furthest from the defect. The atoms described are any hydroxyl's O, the nearest metal to any H on metal and, where electrons are trapped, the nearby metal or pair of metals whose spheres gain most s electrons in r²SCAN. Beside an H, those must also match the metals that hold the electrons in our DFT code. If that leaves no O or no metal, the most changed one is added, which is that within 4 Å whose 1s level the defect moves most, up or down. In, Ga and Zn count as bonded to O within 2.65, 2.35 and 2.5 Å, and to H within 2.45, 2.2 and 2.25, and H to O within 1.3.", "film's_making": "The film is modelled by 8 cubic, periodic and stoichiometric cells of 162 atoms, with no surface and no hydrogen of their own. A learned potential cooled each from a melt, at 10 K/ps from 1,900 to 700 K, at no pressure. r²SCAN relaxed the cells to zero pressure, though a cube keeps a shear stress of about 1 GPa, and aged them: it put a vacancy (neutral, and +2) or a proton at each O, or a hydride beside each metal atom, relaxed, undid that and relaxed again, and kept any form that was over 0.04 eV lower with no O–O or metal–metal bond. A wider search can still find lower ones. A sputtered or ALD film isn't made so, and its structure may differ.", "known_errors": "An initial-state shift can have the wrong sign beside a defect: in our first 450 or so defects, r²SCAN's hole added 0.4 to 1.0 eV at a hydroxyl, and took 0.3 to 1.0 eV from a metal with trapped electrons, 0.2 ± 0.1 from a hydride's metal and 0.1 ± 0.2 from an O beside a vacancy. Beside a charged defect that was alone, with no free carriers, the shifts would be roughly 0.2 eV higher for each positive charge and lower for each negative one, which can be 100% of them, and that isn't added. The few drawn atoms leave the zero of the shifts with a hole unsure by about 0.04 eV, or 8% of a shift of 0.5 eV. In five defects' cells, a cutoff of 600 eV or four k-points moved r²SCAN's shifts by at most 0.01 eV, or 2% of their mean size. Between gases, such shifts were within about 5% of those of PySCF with all electrons, though each metal had only two or three gases. No larger cell was tried, and no second code has repeated a film.", "lab_check": "Against hydroxyls' measured O 1s shifts in eight crystalline hydroxides and oxyhydroxides, r²SCAN's were 14% (0.16 eV) off on average, mostly too small, which passes our bar of 25%. LAK's and HSE06's were 12% off. In amorphous InGaZnO₄, ZnGa₂O₄ and ZnAl₂O₄, seven separations of O 1s from a metal's line, less the same in that metal's own oxide, were 92% (0.23 eV) off in r²SCAN, which misses that bar, though the sources themselves scatter by 0.1 to 0.3 eV. The shifts of metal–metal bonds in GaSe and InSe had the right sign and were 33% too small, but are too few for a test. No shift at a vacancy or a hydride was checked.", "series": "XPS shifts: pairs of H in oxygen vacancies in amorphous Ga–Zn oxide (Ga:Zn = 1:1)", "cell": {"name": "cell 3, site 78", "atoms_with_no_defect": "Ga36 Zn36 O90", "side_Å": 12.71, "film's_density_g/cm³": 5.17}, "charge": "+2", "hydrogen_is": "one H on metal and a hydroxyl", "metals_about_the_vacant_site_in_the_perfect_film": "GaZn2", "atoms_within_4_Å_of_the_defect_or_described_below,_by_their_numbers_in_this_cell,_xyz_in_Å": "the vacant site: 0.11 -0.04 0.19; H 161: 0.00 0.00 0.00; H 162: -0.33 -2.96 -0.18; O 155: -1.19 -2.84 0.30; Ga 19: -0.65 1.51 -0.03; O 140: 0.70 -3.84 -1.61; Zn 46: 1.56 -0.72 -1.11; Zn 56: -1.27 -1.13 1.25; Zn 68: -0.99 -4.20 1.93; Zn 43: -2.45 -3.57 -1.43; O 114: -0.40 -0.55 2.88; O 94: 2.36 -2.14 -0.22; O 104: -2.22 1.46 -0.94; O 98: -0.91 2.09 1.79; Zn 69: 0.63 1.12 2.82; O 105: 2.01 1.70 1.59; O 121: 0.35 2.88 -0.68; Ga 6: -0.33 -5.24 -2.18; Ga 17: 2.45 -3.74 -1.13; O 90: 0.73 -1.01 -2.88; O 132: -1.35 -3.78 -3.10; O 128: 2.35 0.80 -2.03; O 86: -2.86 -0.06 1.48; Zn 38: 0.23 -2.73 -3.35; O 80: 0.68 -5.07 2.15; O 99: -2.08 -5.57 -1.38; Zn 48: 1.10 -6.21 0.68; O 153: -2.64 -5.21 1.70; Zn 47: 1.97 3.23 0.41; O 156: 2.65 -5.33 -0.19; Ga 2: -2.66 1.62 2.24; O 138: -3.89 -2.37 -1.58; O 72: -1.30 -3.17 3.61; Ga 20: 3.66 0.96 1.69", "atoms": [{"line": "O 1s of atom 155", "is": "a hydroxyl's O", "neighbours_(and_how_many_O_each_metal_has)": "Zn at 1.96 Å (3 O), Zn at 2.13 Å (4 O), Zn at 2.25 Å (4 O); H at 0.984 Å", "from_the_defect_Å": 0.98, "in_the_perfect_film": "Zn at 1.89 Å (4 O), Zn at 1.90 Å (4 O), Zn at 1.91 Å (4 O)", "moved_from_there_Å": 0.42, "initial-state_shift_in_r²SCAN_eV": 1.31, "of_which_the_change_from_the_perfect_film_eV": 2.11, "shift_with_the_hole_eV": {"r²SCAN": 1.67, "LAK": 1.77, "HSE06": 1.71}}, {"line": "Ga 2p of atom 19", "is": "the nearest metal to an H on metal", "neighbours": "O at 1.81, 1.82 and 1.93 Å; H at 1.65 Å; nearest metal Zn at 3.00 Å", "from_the_defect_Å": 1.65, "in_the_perfect_film": "O at 1.79, 1.82, 1.83 and 1.96 Å; nearest metal Zn at 2.99 Å", "moved_from_there_Å": 0.07, "initial-state_shift_in_r²SCAN_eV": 0.72, "of_which_the_change_from_the_perfect_film_eV": 0.97, "shift_with_the_hole_eV": {"r²SCAN": 0.59, "LAK": 0.56, "HSE06": 0.63}}], "other_atoms_within_4_Å": {"columns": "the atom (and its neighbours), its distance from the defect in Å, its initial-state shift in r²SCAN, and the change in that from the perfect film, in eV", "rows": ["O 140 (Ga2Zn) 1.98 -0.32 0.48", "Zn 46 (3 O and 1 H, was 4 O) 2.05 0.60 1.41", "Zn 56 (3 O and 1 H, was 4 O) 2.06 1.12 1.68", "Zn 68 (4 O) 2.53 -0.05 0.52", "Zn 43 (4 O) 2.53 0.53 0.62", "O 114 (GaZn2) 2.78 0.08 0.48", "O 94 (GaZn2) 2.81 -0.32 0.63", "O 104 (Ga2Zn) 2.82 0.18 0.31", "O 98 (Ga2Zn2) 2.86 0.91 0.39", "Zn 69 (4 O) 2.92 0.24 0.14", "O 105 (GaZn2) 2.93 -0.14 0.18", "O 121 (Ga2Zn) 2.98 0.19 0.23", "Ga 6 (5 O) 3.04 0.11 0.20", "Ga 17 (4 O) 3.05 -0.25 0.39", "O 90 (GaZn2) 3.14 -0.37 0.38", "O 132 (GaZn3) 3.20 -0.19 0.14", "O 128 (Ga2Zn) 3.21 -0.14 0.43", "O 86 (GaZn2, was Ga2Zn2) 3.22 0.16 0.29", "Zn 38 (4 O) 3.23 -0.30 0.31", "O 80 (Zn3) 3.30 -0.49 0.07", "O 99 (GaZn3) 3.36 0.54 0.39", "Zn 48 (4 O) 3.66 0.19 0.06", "O 153 (Zn4) 3.73 -0.03 0.29", "Zn 47 (4 O) 3.77 -0.10 0.08", "O 156 (Ga2Zn) 3.81 -0.07 0.09", "Ga 2 (4 O) 3.83 0.42 0.18", "O 138 (GaZn2) 3.87 -0.11 0.31", "O 72 (Ga2Zn) 3.91 0.07 0.21", "Ga 20 (4 O) 3.98 -0.26 0.05"]}, "initial-state_shifts_in_r²SCAN_of_the_cell's_88_O_other_than_a_hydroxyl's": {"mean_change_from_the_perfect_film_of_the_17_within_4_Å_eV": 0.31, "greatest_eV": {"here": 1.21, "at_the_same_sites_in_the_perfect_film": 1.06}, "number_over_+0.8_eV": {"here": 7, "at_the_same_sites_in_the_perfect_film": 5}}, "rough_addition_to_the_shifts_beside_the_defect_if_it_were_alone,_with_no_background_or_free_carriers,_as_a_point_charge_in_the_film's_calculated_static_permittivity_eV": 0.49, "mean_seconds_for_one_hole_on_16_vCPUs,_with_the_last_two_starting_from_r²SCAN's_orbitals": {"the start in PBEsol": 214, "r²SCAN": 306, "LAK": 274, "HSE06": 2476}, "run_times": ["r²SCAN ground state, with core levels and field gradients, in VASP, 2 runs (162 to 163 atoms): 385 to 725 s each on 16 vCPUs (AMD EPYC, Intel Xeon).", "single points with a core hole in r²SCAN, then LAK, then HSE06, in VASP, 2 runs (163 atoms): 2,922 to 3,620 s each on 16 vCPUs (AMD EPYC, Intel Xeon).", "LAK ground state, with core levels and field gradients, in VASP (163 atoms): 682 s on 16 vCPUs (AMD EPYC).", "HSE06 ground state, with core levels and field gradients, in VASP (163 atoms): 2,118 s on 16 vCPUs (AMD EPYC)."]}